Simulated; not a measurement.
{"formula": "InSbF4", "space_group": "P2_1/c", "property": "refractive index and optical absorption", "method": {"name": "r²SCAN+rVV10 by independent particles, moved to HSE06's gap, without excitons, local fields, phonons or spin–orbit coupling", "program": "dft", "known_error": "In our tests on 54 crystals with direct gaps over 1.2 eV, it missed the refractive index measured below the gap by 3% on average, while Abbe numbers were about a quarter too high, and absorption near the edge was often only half the measured."}, "notes": ["Local fields would lower the index and the absorption most for light polarised perpendicular to its layers. In our tests on four layered semiconductors, that index less the one within the layers was 0.2 to 0.6 too high, so a large birefringence may be half the real one, and a small one many times too small or of the wrong sign. If p, d or f levels of Sb form a band edge, spin–orbit coupling mixes them, which can brighten a weak or forbidden transition, though not one that parity forbids, and can shrink the spread between polarisations.", "The onsets share the error of HSE06's gap. In our tests on 31 oxides and halides of Zn, Cd, Ga, In, Ge, Sn or Sb, HSE06's gap was nearly always narrower than the measured one, by 0.55 eV on average.", "Coordinates of k are in the reciprocal axes of the conventional cell.", "The remaining notes are on the crystal's structure and ground state.", "The gap of a halide in r²SCAN+rVV10 is typically 25 to 35% too narrow, by our tests."], "structure": {"cell": {"a": 7.058, "b": 6.938, "c": 8.638, "beta": 97.13}, "sites": [["In", "4e", 0.1183, 0.19, 0.4168], ["Sb", "4e", 0.3941, 0.6783, 0.3119], ["F", "4e", 0.113, 0.6173, 0.3154], ["F", "4e", 0.285, 0.5589, 0.7619], ["F", "4e", 0.3375, 0.6277, 0.0886], ["F", "4e", 0.3691, 0.1673, 0.7876]], "relaxed_in": "r²SCAN+rVV10", "starting_structure": "a guess, made by putting other elements into another crystal's structure, and relaxing or resizing it with learned potentials"}, "values": {"refractive_index_at_long_wavelengths": 1.89, "electronic_permittivity": 3.58, "refractive_index_at_589_nm": 1.97, "refractive_index_at_589_nm_by_polarisation": {"at 23° from c": 1.89, "at 16° from a": 1.99, "along b": 2.03}, "birefringence_at_long_wavelengths": 0.109, "birefringence_at_589_nm": 0.143, "abbe_number": 15, "onset_of_direct_absorption_at_1_per_μm_eV": 3.93, "onset_above_band_gap_eV": 0.1, "onset_of_direct_absorption_at_10_per_μm_eV": 4.02, "direct_absorption_at_589_nm_per_μm": 0, "efficiency_of_an_ideal_solar_cell_0.5_μm_thick_by_direct_absorption_percent": 0.1}, "ground_state": {"method": "r²SCAN+rVV10", "program": "dft", "energy_above_hull_meV_per_atom": 171, "magnetic_order": "none"}, "notes_on_the_results": {"notes": ["Every transition is moved up by 0.57 eV, which makes the least direct gap 3.90 eV, as in HSE06. The band gap in HSE06 is 3.83 eV, and without phonons nothing is absorbed between the two.", "The transition across r²SCAN+rVV10's least direct gap, at a point near k = (0.31, 0, 0.33), is weak: its Kane energy 2|p|²/m is 0.45 eV, as a mean over polarisations. The first transition at that point whose mean Kane energy is 1 eV or more lies 0.12 eV higher.", "Some polarisation reaches 1 per μm at 3.90 eV, and at 4.19 eV all of them do, a spread of 0.29 eV. The first polarisation lies at 16° from a and the last at 26° from c, 87° apart.", "Up to 11 eV, the mean ε₂, smoothed by 0.1 eV, has peaks of 4.1 at 4.4 eV and 4.1 at 6.2 eV."]}, "run_times": {"this_property": ["HSE06 single point with band energies (24 atoms, 18 k-points, bands at 11 k-points): 21 s on 16 vCPUs (AMD EPYC).", "r²SCAN+rVV10 single point with independent-particle optics (24 atoms, 40 k-points, 196 bands, k·p interpolation between the k-points): 22 s on 16 vCPUs (AMD EPYC).", "r²SCAN+rVV10 single point with independent-particle optics (24 atoms, 40 k-points, 1 k-point for the optics, 41 empty bands): 18 s on 16 vCPUs (AMD EPYC).", "Together these used 16 vCPU-minutes."]}}